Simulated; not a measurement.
{"formula": "Y4Cu7O16", "space_group": "P-1", "property": "electric field gradients and quadrupole couplings", "method": {"name": "r²SCAN", "program": "dft", "known_error": "In our tests on 74 crystals, none a known magnet or with a U, 83 quadrupole couplings lay typically 10% from the measured ones, but small ones can be far off, and in four salts with nearly degenerate d orbitals Fe's Mössbauer splittings were mostly 1.6 to 3 times too large."}, "notes": ["The gradients are for atoms at rest. Vzz is the tensor's principal value of largest size. A coupling is the size of eQVzz/h, for the isotope's tabulated quadrupole moment Q (Stone, IAEA, INDC(NDS)-0833, 2021). A site's number counts its element's sites in the structure's order.", "The gradients are those of the magnetic state, whose order, uneven filling of the orbitals or slight distortion can give a site a gradient or an asymmetry that the structure's symmetry forbids. Where it makes a site's atoms differ, the largest is given. An NQR line leaves out the hyperfine field of that order, which would split it.", "The remaining notes are on the crystal's structure and ground state.", "r²SCAN can choose the wrong magnetic order, or give one to a crystal that really has none."], "caution": "Some of these results are doubtful; see the notes after them.", "values": {"sites": {"Y1": {"Vzz_1e21_V_per_m2": -6.71, "asymmetry": 0.25}, "Y2": {"Vzz_1e21_V_per_m2": -5.56, "asymmetry": 0.22}, "Y3": {"Vzz_1e21_V_per_m2": -5.45, "asymmetry": 0.89}, "Y4": {"Vzz_1e21_V_per_m2": -4.7, "asymmetry": 0.65}, "Cu1": {"Vzz_1e21_V_per_m2": -9.1, "asymmetry": 0.54, "Vzz_axis": "at 89° to its shortest bond (to O)", "isotope": "63Cu", "quadrupole_coupling_size_MHz": 48.4, "highest_NQR_line_MHz": 25.3}, "Cu2": {"Vzz_1e21_V_per_m2": -10.8, "asymmetry": 0.23, "Vzz_axis": "at 87° to its shortest bond (to O)", "isotope": "63Cu", "quadrupole_coupling_size_MHz": 57.4, "highest_NQR_line_MHz": 28.9}, "Cu3": {"Vzz_1e21_V_per_m2": -6.31, "asymmetry": 0.25, "Vzz_axis": "at 85° to its shortest bond (to O)", "isotope": "63Cu", "quadrupole_coupling_size_MHz": 33.6, "highest_NQR_line_MHz": 17.0}, "Cu4": {"Vzz_1e21_V_per_m2": -5.26, "asymmetry": 0.51, "Vzz_axis": "at 85° to its shortest bond (to O)", "isotope": "63Cu", "quadrupole_coupling_size_MHz": 28.0, "highest_NQR_line_MHz": 14.6}, "Cu5": {"Vzz_1e21_V_per_m2": -10.0, "asymmetry": 0.33, "Vzz_axis": "at 88° to its shortest bond (to O)", "isotope": "63Cu", "quadrupole_coupling_size_MHz": 53.4, "highest_NQR_line_MHz": 27.2}, "Cu6": {"Vzz_1e21_V_per_m2": -10.8, "asymmetry": 0.11, "Vzz_axis": "at 87° to its shortest bond (to O)", "isotope": "63Cu", "quadrupole_coupling_size_MHz": 57.5, "highest_NQR_line_MHz": 28.8}, "Cu7": {"Vzz_1e21_V_per_m2": -13.5, "asymmetry": 0.11, "Vzz_axis": "at 85° to its shortest bond (to O)", "isotope": "63Cu", "quadrupole_coupling_size_MHz": 71.9, "highest_NQR_line_MHz": 36.0}, "Cu8": {"Vzz_1e21_V_per_m2": -13.0, "asymmetry": 0.15, "Vzz_axis": "at 89° to its shortest bond (to O)", "isotope": "63Cu", "quadrupole_coupling_size_MHz": 69.1, "highest_NQR_line_MHz": 34.7}, "Cu9": {"Vzz_1e21_V_per_m2": -9.7, "asymmetry": 0.26, "Vzz_axis": "at 89° to its shortest bond (to O)", "isotope": "63Cu", "quadrupole_coupling_size_MHz": 51.6, "highest_NQR_line_MHz": 26.1}, "O1": {"Vzz_1e21_V_per_m2": -10.4, "asymmetry": 0.93, "isotope": "17O", "quadrupole_coupling_size_MHz": 6.42, "highest_NQR_line_MHz": 1.72}, "O2": {"Vzz_1e21_V_per_m2": -10.7, "asymmetry": 0.69, "isotope": "17O", "quadrupole_coupling_size_MHz": 6.61, "highest_NQR_line_MHz": 1.84}, "O3": {"Vzz_1e21_V_per_m2": -10.9, "asymmetry": 0.84, "isotope": "17O", "quadrupole_coupling_size_MHz": 6.73, "highest_NQR_line_MHz": 1.83}, "O4": {"Vzz_1e21_V_per_m2": 8.49, "asymmetry": 0.97, "isotope": "17O", "quadrupole_coupling_size_MHz": 5.25, "highest_NQR_line_MHz": 1.4}, "O5": {"Vzz_1e21_V_per_m2": -10.8, "asymmetry": 0.78, "isotope": "17O", "quadrupole_coupling_size_MHz": 6.71, "highest_NQR_line_MHz": 1.84}, "O6": {"Vzz_1e21_V_per_m2": 10.2, "asymmetry": 0.83, "isotope": "17O", "quadrupole_coupling_size_MHz": 6.33, "highest_NQR_line_MHz": 1.72}, "O7": {"Vzz_1e21_V_per_m2": 9.22, "asymmetry": 0.76, "isotope": "17O", "quadrupole_coupling_size_MHz": 5.7, "highest_NQR_line_MHz": 1.57}, "O8": {"Vzz_1e21_V_per_m2": 9.79, "asymmetry": 0.94, "isotope": "17O", "quadrupole_coupling_size_MHz": 6.06, "highest_NQR_line_MHz": 1.62}, "O9": {"Vzz_1e21_V_per_m2": 12.2, "asymmetry": 0.26, "isotope": "17O", "quadrupole_coupling_size_MHz": 7.56, "highest_NQR_line_MHz": 2.24}, "O10": {"Vzz_1e21_V_per_m2": 15.6, "asymmetry": 0.23, "isotope": "17O", "quadrupole_coupling_size_MHz": 9.63, "highest_NQR_line_MHz": 2.86}, "O11": {"Vzz_1e21_V_per_m2": -10.8, "asymmetry": 0.86, "isotope": "17O", "quadrupole_coupling_size_MHz": 6.71, "highest_NQR_line_MHz": 1.81}, "O12": {"Vzz_1e21_V_per_m2": 11.1, "asymmetry": 0.69, "isotope": "17O", "quadrupole_coupling_size_MHz": 6.86, "highest_NQR_line_MHz": 1.91}, "O13": {"Vzz_1e21_V_per_m2": 14.6, "asymmetry": 0.1, "isotope": "17O", "quadrupole_coupling_size_MHz": 9.04, "highest_NQR_line_MHz": 2.71}, "O14": {"Vzz_1e21_V_per_m2": 16.1, "asymmetry": 0.09, "isotope": "17O", "quadrupole_coupling_size_MHz": 9.98, "highest_NQR_line_MHz": 2.99}, "O15": {"Vzz_1e21_V_per_m2": 9.11, "asymmetry": 0.96, "isotope": "17O", "quadrupole_coupling_size_MHz": 5.64, "highest_NQR_line_MHz": 1.5}, "O16": {"Vzz_1e21_V_per_m2": -10.8, "asymmetry": 0.69, "isotope": "17O", "quadrupole_coupling_size_MHz": 6.67, "highest_NQR_line_MHz": 1.86}}}, "structure": {"cell": {"a": 6.132, "b": 10.005, "c": 10.171, "alpha": 101.65, "beta": 97.11, "gamma": 97.13}, "sites": [["Y", "2i", 0.1052, 0.686, 0.5345], ["Y", "2i", 0.1545, 0.8188, 0.2149], ["Y", "2i", 0.3468, 0.1933, 0.2807], ["Y", "2i", 0.4117, 0.3053, 0.973], ["Cu", "1a", 0, 0, 0], ["Cu", "1b", 0, 0, 0.5], ["Cu", "1c", 0, 0.5, 0], ["Cu", "1f", 0.5, 0, 0.5], ["Cu", "2i", 0.136, 0.7468, 0.8739], ["Cu", "2i", 0.2476, 0.4994, 0.7495], ["Cu", "2i", 0.2603, 0.5021, 0.2571], ["Cu", "2i", 0.266, 0.9972, 0.7623], ["Cu", "2i", 0.3631, 0.2453, 0.6217], ["O", "2i", 0.0196, 0.4893, 0.3513], ["O", "2i", 0.0605, 0.8378, 0.7411], ["O", "2i", 0.0691, 0.1742, 0.6091], ["O", "2i", 0.1129, 0.3897, 0.8545], ["O", "2i", 0.1531, 0.105, 0.9006], ["O", "2i", 0.1711, 0.3266, 0.1466], ["O", "2i", 0.2073, 0.6645, 0.0149], ["O", "2i", 0.2333, 0.0141, 0.4027], ["O", "2i", 0.2397, 0.9961, 0.1212], ["O", "2i", 0.2722, 0.3175, 0.481], ["O", "2i", 0.3339, 0.6822, 0.3573], ["O", "2i", 0.3621, 0.8983, 0.6121], ["O", "2i", 0.3807, 0.6102, 0.6534], ["O", "2i", 0.4253, 0.8152, 0.8903], ["O", "2i", 0.4526, 0.1613, 0.7639], ["O", "2i", 0.4877, 0.5161, 0.1526]], "relaxed_in": "r²SCAN", "starting_structure": "a calculated one from the Materials Project"}, "ground_state": {"method": "r²SCAN", "program": "dft", "energy_above_hull_meV_per_atom": 57, "magnetic_order": "ferrimagnetic"}, "notes_on_the_results": {"notes": ["By Löwdin's projections, Cu6's d orbitals hold 9.17 electrons, and dxy + dx²−y² − (dxz + dyz)/2 − dz² is −0.66, with z along the axis of Vzz; Cu7's d orbitals hold 9.17 electrons, and dxy + dx²−y² − (dxz + dyz)/2 − dz² is −0.68, with z along the axis of Vzz; Cu8's d orbitals hold 9.18 electrons, and dxy + dx²−y² − (dxz + dyz)/2 − dz² is −0.67, with z along the axis of Vzz. These counts move charge from anions to cations, so they compare only between sites with like neighbours, and to about 0.03 electron. A positive imbalance makes Vzz more positive, but uneven p orbitals, which aren't counted, often outweigh it.", "Where the asymmetry is near 1, Vzz's sign and axis say little.", "The remaining notes are on the crystal's structure and ground state.", "Without a U, the gap in r²SCAN of a compound with moments on an open d shell can be several times too narrow."]}, "run_times": {"this_property": ["r²SCAN single point with electric field gradients (54 atoms, 168 k-points, spin-polarised): 14 min on 16 vCPUs (AMD EPYC).", "r²SCAN single point (54 atoms, 168 k-points, spin-polarised): 28 min on 16 vCPUs (AMD EPYC).", "Together these used 11 vCPU-hours."]}}